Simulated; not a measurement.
{"formula": "Sc3In", "space_group": "Pmmn", "property": "magnetic moments under pressure", "method": {"name": "r²SCAN, from cells of slightly less and more volume with the shape and atoms relaxed, at 0 K", "program": "dft", "known_error": "In our tests of r²SCAN on three strongly magnetic metals, the net moment's fall with pressure was within 12% of the measured one in two of them, but three times too small in YFe₂, and in 29 crystals whose d ln m/d ln V was 1 or more, another meta-GGA found no magnetic order in half, and typically differed by a factor of two in the rest."}, "notes": ["The remaining notes are on the crystal's structure and ground state.", "r²SCAN can give a metal moments that are too large, or that the real one lacks, and can choose the wrong order."], "values": {"log_moment_slope_with_log_volume": 0.05, "hydrostatic_bulk_modulus_GPa": 66.5}, "structure": {"origin_choice": 2, "cell": {"a": 5.174, "b": 6.292, "c": 5.7}, "sites": [["Sc", "2a", 0.25, 0.25, 0.139], ["Sc", "4e", 0.25, 0.0029, 0.6586], ["In", "2b", 0.25, 0.75, 0.1676]], "relaxed_in": "r²SCAN", "starting_structure": "a calculated one from the Open Quantum Materials Database"}, "ground_state": {"method": "r²SCAN", "program": "dft", "energy_above_hull_meV_per_atom": 36, "magnetic_order": "ferromagnetic"}, "notes_on_the_results": {"notes": ["With 2% less and more volume (steps of 0.02 in ln V), and the shape and atoms relaxed, in the same magnetic order, the pressure changes by +1.38 and −1.28 GPa, which is a bulk modulus of 66.5 GPa. Each 1% of volume changes a by 0.31%, b by 0.34% and c by 0.35%.", "The integral of the spin density's size, which is 0.55 μB per atom, changes by −0.20% when squeezed and by +0.01% when stretched, so d ln m/d ln V is 0.05. The net moment changes by +0.003 and −0.007 μB per formula unit.", "The remaining notes are on the crystal's structure and ground state.", "The crystal lies 36 meV per atom above another structure of this formula, a measured one (COD 2310365) in space group P6_3/mmc."]}, "run_times": {"this_property": ["r²SCAN relaxation in a fixed cell, 6 runs (8 atoms, 504 k-points, spin-polarised): from 25 s (1 step) to 59 s (4 steps) on 16 vCPUs (Intel Xeon), summing to 3.7 min."]}}